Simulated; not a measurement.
{"formula": "MnN", "space_group": "Fm-3m", "property": "band gap", "method": {"name": "HSE06, without phonons or spin–orbit coupling", "program": "dft", "known_error": "In our tests HSE06 left no gap in two magnets that are measured to have one of about 1 eV or more."}, "notes": ["The calculation keeps the crystal's symmetry, so it could miss a gap that needs orbitals or charges to order, or atoms to pair.", "The remaining notes are on the crystal's structure and ground state.", "r²SCAN can give a metal moments that are too large, or that the real one lacks, and can choose the wrong order.", "r²SCAN's large moments on Mn made several metals' volumes over 5% too large in our tests."], "caution": "The crystal's structure or ground state is in some doubt; see the notes after the results.", "values": {"band_gap_eV": 0.0}, "structure": {"cell": {"a": 4.188}, "sites": [["Mn", "4a", 0, 0, 0], ["N", "4b", 0.5, 0.5, 0.5]], "relaxed_in": "r²SCAN", "starting_structure": "a calculated one from the Materials Project"}, "ground_state": {"method": "r²SCAN", "program": "dft", "energy_above_hull_meV_per_atom": 0, "band_gap_eV": 0.0, "magnetic_order": "antiferromagnetic"}, "notes_on_the_results": {"notes": ["The remaining notes are on the crystal's structure and ground state.", "In its magnetic order, a distortion strains the crystal by up to 1.0%, which is averaged out in the structure that is given."]}, "run_times": {"this_property": ["HSE06 single point with band energies, 2 runs (4 atoms, 567 k-points, bands at 4 k-points, spin-polarised): 64 to 65 s each on 16 vCPUs (AMD EPYC).", "PBEsol+U single point, 6 runs (4 atoms, 64 k-points, spin-polarised): 1 to 4 s each on 4 vCPUs, summing to 12 s.", "PBEsol+U search for the lowest filling of the orbitals (4 atoms, 64 k-points, spin-polarised, light settings): 3 s on 4 vCPUs (Intel Xeon).", "Together these used 35 vCPU-minutes."]}}